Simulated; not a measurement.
{"formula": "Au6ZnIn", "space_group": "P4/mmm", "property": "plasma frequency and Fermi velocity", "method": {"name": "r²SCAN", "program": "The DFT code and BoltzTraP2 26.3.1", "known_error": "In our tests on 28 metals, its plasma frequencies missed the measured ones by 13% in the median and were mostly too high, most of all in the magnets Fe and FeSn, at 1.7 and 2.6 times the measured."}, "notes": ["BoltzTraP2 interpolated the bands from 918 irreducible k-points. The sums over the Fermi surface are at 300 K, without spin–orbit coupling. The plasma frequency is Drude's, unscreened. All electrons are taken to have one mean free path λ, which isn't calculated. Correlations that make electrons heavier are left out."], "structure": {"cell": {"a": 4.113, "c": 8.296}, "sites": [["Au", "1a", 0, 0, 0], ["Au", "1b", 0, 0, 0.5], ["Au", "4i", 0, 0.5, 0.2393], ["Zn", "1c", 0.5, 0.5, 0], ["In", "1d", 0.5, 0.5, 0.5]], "relaxed_in": "r²SCAN", "starting_structure": "a calculated one from the Alexandria database"}, "values": {"plasma_frequency_eV": 8.12, "rms_fermi_velocity_1e5_m_per_s": 12.0, "resistivity_times_mean_free_path_1e-16_ohm_m2": 9.18, "lowest_plasma_frequency_eV": 8.07, "highest_plasma_frequency_eV": 8.22, "resistivity_times_mean_free_path_along_best_axis_1e-16_ohm_m2": 9.03, "resistivity_times_mean_free_path_along_worst_axis_1e-16_ohm_m2": 9.26}, "ground_state": {"method": "r²SCAN", "program": "dft", "energy_above_hull_meV_per_atom": 32, "magnetic_order": "none"}, "notes_on_the_results": {"notes": ["The plasma frequency is 8.07 eV in the ab plane and 8.22 along c, with a root mean square of 8.12. On their own k-mesh, these sums have 0.31 states per eV and atom at the Fermi level.", "The resistivity times λ is 9.26 × 10⁻¹⁶ Ω m² in the ab plane and 9.03 along c, with a harmonic mean of 9.18."]}, "run_times": {"this_property": ["r²SCAN single point with band energies, 2 runs (8 atoms, 294 k-points): 10 s (bands at 65 k-points) and 18 s (bands at 147 k-points) on 4 vCPUs (AMD EPYC).", "r²SCAN single point with band energies, 5 runs (8 atoms, 294 k-points): from 6 s (bands at 354 k-points) to 35 s (bands at 320 k-points) on 16 vCPUs, summing to 85 s.", "BoltzTraP2, band interpolation and Boltzmann transport, 4 runs (8 atoms, 5 bands): from 11 s (65 irreducible k-points) to 15 s (354 irreducible k-points) on 4 vCPUs (AMD EPYC), summing to 50 s.", "Together these used 28 vCPU-minutes."]}}